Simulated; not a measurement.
{"formula": "CaCm2H8", "space_group": "Immm", "property": "electric field gradients and quadrupole couplings", "method": {"name": "r²SCAN", "program": "dft", "known_error": "In our tests on 74 crystals, none a known magnet or with a U, 83 quadrupole couplings lay typically 10% from the measured ones, but small ones can be far off, and in four salts with nearly degenerate d orbitals Fe's Mössbauer splittings were mostly 1.6 to 3 times too large."}, "notes": ["The gradients are for atoms at rest. Vzz is the tensor's principal value of largest size. A coupling is the size of eQVzz/h, for the isotope's tabulated quadrupole moment Q (Stone, IAEA, INDC(NDS)-0833, 2021). A site's number counts its element's sites in the structure's order.", "Spin–orbit coupling is left out, which can move the gradients at and beside Cm. In our tests it moved some heavy elements' by next to nothing, and Bi's in Bi₂Se₃ by over half.", "The gradients are those of the magnetic state, whose order, uneven filling of the orbitals or slight distortion can give a site a gradient or an asymmetry that the structure's symmetry forbids. Where it makes a site's atoms differ, the largest is given. An NQR line leaves out the hyperfine field of that order, which would split it.", "Our tests had no ²H.", "The remaining notes are on the crystal's structure and ground state.", "Nearly all the compounds of Cm from which the hull is built are copies of like elements' compounds, so a missing competing phase is likelier than usual.", "r²SCAN can choose the wrong magnetic order, or give one to a crystal that really has none."], "caution": "Some of these results are doubtful; see the notes after them.", "structure": {"cell": {"a": 3.798, "b": 5.228, "c": 11.352}, "sites": [["Ca", "2a", 0, 0, 0], ["Cm", "4i", 0, 0, 0.323], ["H", "4h", 0, 0.2221, 0.5], ["H", "4j", 0.5, 0, 0.1826], ["H", "8l", 0, 0.2697, 0.154]], "relaxed_in": "r²SCAN", "starting_structure": "a guess, made by putting other elements into another crystal's structure, with its cell estimated from like compounds, by learned potentials and a fit to DFT's volumes"}, "values": {"sites": {"Ca": {"Vzz_1e21_V_per_m2": 1.14, "asymmetry": 0.39, "Vzz_axis": "along a", "isotope": "43Ca", "quadrupole_coupling_size_MHz": 1.12, "highest_NQR_line_MHz": 0.237}, "Cm": {"Vzz_1e21_V_per_m2": null}, "H1": {"Vzz_1e21_V_per_m2": 0.172, "asymmetry": 0.36, "isotope": "2H", "quadrupole_coupling_size_MHz": 0.012, "highest_NQR_line_MHz": 0.01}, "H2": {"Vzz_1e21_V_per_m2": -0.04, "asymmetry": 0.97, "isotope": "2H", "quadrupole_coupling_size_MHz": 0.0028, "highest_NQR_line_MHz": 0.0027}, "H3": {"Vzz_1e21_V_per_m2": -0.143, "asymmetry": 0.7, "isotope": "2H", "quadrupole_coupling_size_MHz": 0.0099, "highest_NQR_line_MHz": 0.0091}}}, "ground_state": {"method": "r²SCAN", "program": "dft", "energy_above_hull_meV_per_atom": 7, "magnetic_order": "antiferromagnetic"}, "notes_on_the_results": {"notes": ["In 10²¹ V/m², Vzz comes out as −13.1 (asymmetry 0.19) at Cm. That isn't given as a value, since the f shell may be partly filled, and this calculation can't be relied on for which of its orbitals are filled.", "Where the asymmetry is near 1, Vzz's sign and axis say little.", "The remaining notes are on the crystal's structure and ground state.", "At its size, the gap in r²SCAN is typically 20 to 40% too narrow, by our tests, and can be under half the real one."]}, "run_times": {"this_property": ["r²SCAN single point with electric field gradients (22 atoms, 160 k-points, spin-polarised): 20 s on 16 vCPUs (Intel Xeon)."]}}